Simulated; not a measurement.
{"material": "amorphous Ta₂O₅", "defect": "interstitial O", "method": "These results are calculated by density functional theory, in the hybrid HSE06 unless a key names another functional. The film is modelled by 6 periodic cells, with no surface, which were chosen from 8 for a low energy and a wide gap. First the learned potential PET-MAD-S 1.6 quenched them from the melt at about 70 K/ps, with springs to keep hot anions from pairing. r²SCAN then aged each by keeping whichever of over 100 local disturbances lowered it, and r²SCAN+rVV10 relaxed it to zero stress. Plain r²SCAN then relaxed its atoms once more. Each site is a random hollow of a cell. The film only relaxes about the defect, and isn't melted or annealed with it. The search can move the defect by a bond or more, and to another place at each charge. Our plane-wave PAW DFT code relaxed each charge at fixed volume and spin, first in r²SCAN (500 eV) from distorted starts and from the neighbouring charges' structures, and then in HSE06 (450 eV) from the best of those, at Γ. Spin–orbit coupling and zero-point motion are left out. Charged cells have Kumagai and Oba's correction, and vertical levels that of Gake et al., both in our own code, with the film's dielectric constants from perturbation theory in r²SCAN, at Γ in one to three of its cells.", "known_error": "In our tests, mostly on vacancies, H and main-group guests in oxides and nitrides, a site's thermodynamic level in HSE06 moved by 0.05 eV in VASP at the same structures (root mean square), by 0.2 in a cell four times as large, and by 0.2 with 60% more starts, which moved a mean of six sites by 0.1. Most hardly moved, and a few by 1 eV or more. Those starts moved HSE06's vertical levels by 0.4 eV, and formation energies in both HSE06 and r²SCAN by 0.2, apart from two sites in Si₃N₄. Where we compared them, HSE06's gaps of such cells lay from about 1.5 eV under measured ones (SiO₂ and AlN) to about 1 over (Nb₂O₅), so whether a level near an edge is in a real film's gap isn't settled.", "check_against_measurements": "In HSE06, eleven vertical levels in amorphous oxides were 0.9 eV from measured absorption, photoemission and detrapping energies (root mean square), which misses our bar of 0.6, though an absorption also has the attraction that these leave out. The error in a change was 1.2 eV, against 2.1 for predicting none. HSE06's thermodynamic levels in two silicate glasses failed against redox potentials in melts: under 80% of pairs were in order, and changes were worse than predicting none. A melt compensates each charge and these cells don't, and the errors follow the defect's charge, by about 1 eV for each unit.", "definitions": "A level is the Fermi level at which two relaxed charges are equal in energy, whatever barrier lies between them. A vertical level keeps the atoms of its first charge, and has no attraction between electron and hole. Each method's edges are its own highest filled and lowest empty levels of the same cell with nothing added. They can be tail states, and they and the film's own traps can lie on the miscoordinated atoms that a fast quench leaves. U is the level at which a charge gains an electron less that at which it loses one. It is given only at sites where every carrier is on or beside the defect, so its mean needn't be the difference of the mean levels. A carrier counts as spread if under about half of it lies in a sphere of 15 atoms' volume. So small a cell can't hold a shallow, hydrogen-like state. A state with no unpaired electron is spin-restricted. Each method has its own state of each charge, which is the lowest that it found, except that one with a spread carrier has to be 0.7 eV lower to count, and one with a carrier trapped elsewhere 0.5 eV. Charges that weren't tried can be lower, as the film itself can trap further carriers. A bond is any contact within 0.45 Å of the covalent radii's sum that no third atom bridges at over 80°. Formation energies have the Fermi level at the method's own valence edge, and exchange atoms with O₂ molecules. They leave out what the glass itself gained, where undoing the defect shows a gain.", "charges_tried": ["+1", "0", "−1", "−2"], "sites": 6, "levels": [{"charges": "+1/0", "above_valence_edge_in_hse06_ev": {"mean": 1.85, "standard_deviation": 0.29, "sites": 6}, "below_conduction_edge_in_hse06_ev": {"mean": 3.03, "standard_deviation": 0.25, "sites": 6}, "above_valence_edge_by_site_in_hse06_ev": [1.96, 1.78, 1.33, 2.07, 1.82, 2.15], "above_valence_edge_in_r2scan_ev": {"mean": 1.03, "standard_deviation": 0.28, "sites": 6}}, {"charges": "0/−1", "above_valence_edge_in_hse06_ev": {"mean": 2.44, "standard_deviation": 0.25, "sites": 6}, "below_conduction_edge_in_hse06_ev": {"mean": 2.45, "standard_deviation": 0.22, "sites": 6}, "above_valence_edge_by_site_in_hse06_ev": [2.63, 2.35, 2.13, 2.58, 2.73, 2.2], "above_valence_edge_in_r2scan_ev": {"mean": 1.49, "standard_deviation": 0.22, "sites": 6}, "notes_on_hse06": ["At 1 of the 6 sites neither charge is the lowest anywhere in the gap."]}, {"charges": "−1/−2", "above_valence_edge_in_hse06_ev": {"mean": 1.61, "standard_deviation": 0.19, "sites": 6}, "below_conduction_edge_in_hse06_ev": {"mean": 3.28, "standard_deviation": 0.2, "sites": 6}, "above_valence_edge_by_site_in_hse06_ev": [1.86, 1.58, 1.4, 1.57, 1.8, 1.43], "above_valence_edge_in_r2scan_ev": {"mean": 0.9, "standard_deviation": 0.19, "sites": 6}}, {"charges": "0/−2", "above_valence_edge_in_hse06_ev": {"mean": 2.02, "standard_deviation": 0.21, "sites": 6}, "below_conduction_edge_in_hse06_ev": {"mean": 2.86, "standard_deviation": 0.2, "sites": 6}, "above_valence_edge_by_site_in_hse06_ev": [2.24, 1.97, 1.77, 2.08, 2.27, 1.82], "above_valence_edge_in_r2scan_ev": {"mean": 1.2, "standard_deviation": 0.2, "sites": 6}}, {"charges": "+1/−2", "above_valence_edge_in_hse06_ev": {"mean": 1.97, "standard_deviation": 0.2, "sites": 6}, "below_conduction_edge_in_hse06_ev": {"mean": 2.92, "standard_deviation": 0.17, "sites": 6}, "above_valence_edge_by_site_in_hse06_ev": [2.15, 1.9, 1.62, 2.08, 2.12, 1.93], "above_valence_edge_in_r2scan_ev": {"mean": 1.14, "standard_deviation": 0.19, "sites": 6}}], "vertical_levels": [{"from_charge": "+1", "to_charge": "0", "above_valence_edge_in_hse06_ev": {"mean": 3.89, "standard_deviation": 0.45, "sites": 6}, "below_conduction_edge_in_hse06_ev": {"mean": 0.99, "standard_deviation": 0.43, "sites": 6}, "above_valence_edge_by_site_in_hse06_ev": [4.5, 4.03, 3.29, 3.99, 3.45, 4.08]}, {"from_charge": "0", "to_charge": "+1", "above_valence_edge_in_hse06_ev": {"mean": -0.04, "standard_deviation": 0.25, "sites": 3}, "below_conduction_edge_in_hse06_ev": {"mean": 4.97, "standard_deviation": 0.29, "sites": 3}, "above_valence_edge_by_site_in_hse06_ev": [-0.21, null, null, -0.14, 0.25, null], "notes_on_hse06": ["At 2 of the 6 sites it lies within the valence band.", "At 3 of the 6 sites there is no value, as a carrier lay away from the defect, the orbital nearest the gap wasn't the defect's, the changed state wasn't found on it, or a calculation failed. The mean leaves such sites out."]}, {"from_charge": "−1", "to_charge": "−2", "above_valence_edge_in_hse06_ev": {"mean": 3.7, "standard_deviation": 0.4, "sites": 6}, "below_conduction_edge_in_hse06_ev": {"mean": 1.18, "standard_deviation": 0.35, "sites": 6}, "above_valence_edge_by_site_in_hse06_ev": [3.8, 3.7, 3.07, 4.08, 4.14, 3.43]}, {"from_charge": "−2", "to_charge": "−1", "above_valence_edge_in_hse06_ev": {"mean": 0.19, "standard_deviation": 0.14, "sites": 5}, "below_conduction_edge_in_hse06_ev": {"mean": 4.66, "standard_deviation": 0.14, "sites": 5}, "above_valence_edge_by_site_in_hse06_ev": [0.43, 0.12, 0.08, null, 0.16, 0.15], "notes_on_hse06": ["At 1 of the 6 sites there is no value, as a carrier lay away from the defect, the orbital nearest the gap wasn't the defect's, the changed state wasn't found on it, or a calculation failed. The mean leaves such sites out."]}], "u_by_charge_in_hse06_ev": {"0": {"mean": 0.59, "standard_deviation": 0.3, "sites": 6}, "−1": {"mean": -0.83, "standard_deviation": 0.11, "sites": 6}}, "states_in_hse06": [{"charge": "+1", "sites_by_where_its_carriers_lie": {"on or beside the defect": 6}, "sites_where_it_is_the_lowest_of_the_charges_tried_somewhere_in_the_gap": 6, "sites_by_unpaired_electrons": {"1": 6}, "sites_by_element_with_most_spin": {"O": 6}, "sites_with_a_new_bond_between_anions": {"O–O": 6}, "formation_energy_in_hse06_ev": {"mean": -0.71, "standard_deviation": 0.3, "sites": 6}, "formation_energy_in_r2scan_ev": {"mean": -0.06, "standard_deviation": 0.28, "sites": 6}}, {"charge": "0", "sites_by_where_its_carriers_lie": {"on or beside the defect": 6}, "sites_where_it_is_the_lowest_of_the_charges_tried_somewhere_in_the_gap": 5, "sites_by_unpaired_electrons": {"0": 6}, "sites_with_a_new_bond_between_anions": {"O–O": 6}, "formation_energy_in_hse06_ev": {"mean": 1.14, "standard_deviation": 0.1, "sites": 6}, "formation_energy_in_r2scan_ev": {"mean": 0.96, "standard_deviation": 0.1, "sites": 6}}, {"charge": "−1", "sites_by_where_its_carriers_lie": {"on or beside the defect": 6}, "sites_where_it_is_the_lowest_of_the_charges_tried_somewhere_in_the_gap": 0, "sites_by_unpaired_electrons": {"1": 6}, "sites_by_element_with_most_spin": {"O": 6}, "formation_energy_in_hse06_ev": {"mean": 3.58, "standard_deviation": 0.22, "sites": 6}, "formation_energy_in_r2scan_ev": {"mean": 2.45, "standard_deviation": 0.21, "sites": 6}}, {"charge": "−2", "sites_where_it_is_the_lowest_of_the_charges_tried_somewhere_in_the_gap": 6, "sites_by_unpaired_electrons": {"0": 6}, "formation_energy_in_hse06_ev": {"mean": 5.19, "standard_deviation": 0.4, "sites": 6}, "formation_energy_in_r2scan_ev": {"mean": 3.36, "standard_deviation": 0.4, "sites": 6}}], "film": {"cells": 6, "atoms_in_a_cell": {"O": 75, "Ta": 30}, "atoms_of_all_its_cells_by_number_of_bonds_in_r2scan": {"O": {"2": 305, "3": 144, "4": 1}, "Ta": {"4": 2, "5": 50, "6": 109, "7": 18, "8": 1}}, "density_in_r2scan_rvv10_g_per_cm3": 7.66, "static_dielectric_constant_in_r2scan": 22.49, "electronic_dielectric_constant_in_r2scan": 4.44, "gap_in_hse06_ev": 4.88, "gap_in_r2scan_ev": 3.78, "cells_found_to_trap_one_hole_stably_with_nothing_added_in_hse06": "6 of 6", "level_of_that_hole_above_valence_edge_in_hse06_ev": {"mean": 1.01, "standard_deviation": 0.08, "sites": 6}, "cells_found_to_trap_one_electron_stably_with_nothing_added_in_hse06": "6 of 6", "level_of_that_electron_above_valence_edge_in_hse06_ev": {"mean": 4.6, "standard_deviation": 0.14, "sites": 6}}, "run_times": ["a batch of r²SCAN relaxations in our DFT code, 150 runs (105 to 106 atoms): 13 to 1,010 s each on 16 vCPUs (AMD EPYC, Intel Xeon).", "a batch of HSE06 relaxations in our DFT code, 51 runs (2 to 106 atoms): 22 to 431 s each on 16 vCPUs (AMD EPYC).", "a batch of HSE06 single points in our DFT code, 6 runs (106 atoms): 179 to 329 s each on 16 vCPUs (AMD EPYC)."]}